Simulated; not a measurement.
{"film": "amorphous Ga–Zn oxide (Ga:Zn = 5:1)", "defect": "one F in place of an O", "series": "F atoms in place of O in amorphous Ga–Zn oxide (Ga:Zn = 5:1), from site to site", "method": "Plane-wave PAW DFT in our DFT code, at the one k-point (¼, ¼, ¼) and at the film's own fixed lattice. r²SCAN found the structures, with the middle of a smooth cutoff at 330 eV in the searches and then at 540 eV. HSE06, DD-PBE0 and HISS are single points at those structures, at 510 eV. DD-PBE0 has 1/ε∞ = 0.309 of exact exchange, by the film's calculated ε∞, and HISS is a double range-separated hybrid. An even number of electrons was relaxed without spin, and then tested for a lower magnetic state in r²SCAN, but not in the hybrids. \"HSE06, relaxed\" is no single point, but has each structure converged again in HSE06. At each charge DFT relaxed starting structures about the site. Where a first round of those gave a form of the wanted sort, with an even number of electrons, a learned potential proposed more. The lowest form of that sort was taken, which needn't be the lowest in the cell. Where hops were searched, it then settled, step by step, into any lower minimum that it reaches with its charge kept, either over less than 0.2 eV or, if that minimum is no hop away, by a way no higher than its lowest hop. The film wasn't annealed about it. At +1 it's the ion F⁻ at the chosen O's site, or within 2.5 Å of it. At −1, r²SCAN searched for a form that traps two further electrons on metals, of which one lies within 4.2 Å of that site or of the ion. Where there is none, or the level (+1/−1) lies over the conduction edge, it's a shallow donor as far as this search shows, and any such trap is at most metastable. Its starts had the ion at or beside its site, so that form and level are for an ion that has had no time to diffuse away. Parting into a neutral vacancy and a distant ion is often lower, and is estimated apart, where both were calculated. That adds the vacancy's formation energy to that of the added ion that is its cell's lowest in r²SCAN, with no interaction or barrier. Charge 0 wasn't searched, since all three traps of one electron that we tested gave it to the band in a larger cell. A formation energy has the Fermi level at the same method's conduction edge, counts F from ½F₂ and O from ½O₂ at rest, and has Kumagai and Oba's correction for a charge's images. A level (q/q′) is the Fermi level at which those charges' lowest forms tie. Unless they say otherwise, levels are counted from the same method's conduction edge in the perfect cell, with its atoms at rest, so a positive one is in the band. The valence edge is that cell's highest filled level, and a level under it means that the holes would rather be in the band. Two charges' forms may lie at different places, and what is calculated from both then includes the energy of that move. The edges are from a 2×2×2 mesh through Γ. Electrons that spread over more than a quarter of the atoms are the band's, and give no value. Atoms' charges and spins, lengths and harmonic wavenumbers are r²SCAN's, the last with all but the defect's own atoms held. A free energy adds the ideal gases, those atoms' modes and an O₂'s spin states, less the chosen O's three modes for each O of the film that those atoms include or replace, and no other change in the film's vibrations or edges. To see whether the glass itself had relaxed, each of r²SCAN's forms was undone and relaxed, which can miss a gain. A form one hop away wasn't, and may include one. It's the end of a hop that was recorded, and others may end lower. In, Ga and Zn count as bonded to O, F or N within 2.65, 2.35 and 2.5 Å, and to Cl within 0.35 more. Two anions are bonded within 2.1 Å, or 2.3 with Cl. A metal's count of O leaves out an added O₂. Its bond to O is broken or made if it passes that length by 0.15 Å on both sides. Coordinates are in Å from the middle of the defect's anions, or from the O that has most of a lone hole, as are a form's distances to the chosen site and to other forms. The film's change leaves out any atom that is added or taken out, with its bonds.", "film's_making": "The film is modelled by 8 cubic, periodic and stoichiometric cells of 174 atoms, with no surface and no hydrogen of their own. A learned potential cooled each from a melt, at 10 K/ps from 1,900 to 700 K, at no pressure. r²SCAN relaxed the cells to zero pressure, though a cube keeps a shear stress of about 1 GPa, and aged them: it put a vacancy (neutral, and +2) or a proton at each O, or a hydride beside each metal atom, relaxed, undid that and relaxed again, and kept any form that was over 0.04 eV lower with no O–O or metal–metal bond. A wider search can still find lower ones. A sputtered or ALD film isn't made so, and its structure may differ.", "known_errors": "At 30 sites of ten such defects in three compositions, r²SCAN's search was repeated with up to twice the starts and other random shakes. Of their 55 forms, 51 kept their energy within 0.05 eV. The other four differed by 0.3 to 0.5 eV (20 to 35% of r²SCAN's mean gap), two each way, so a search can miss a lower form. The two that fell were among the five traps beside F or Cl, so the level (+1/−1) may well be too high, there by 0.15 eV. In cells four times as large, relaxed again in r²SCAN at the lower cutoff and with no new search, 55 formation energies moved by 0.13 eV, and 39 levels by 0.12 (root mean squares; both about 9% of that gap). Those of charged added O, of two holes and of two trapped electrons moved by up to 0.5. At the same structures, 16 r²SCAN levels differed in VASP by 0.04 eV, and 47 formation energies by 0.08 (root mean squares; 3 and 6% of that gap). From each method's conduction edge, 27 two-electron levels of added O, and of N, F or Cl in an O's place, lay on average 0.60 eV higher in r²SCAN than in the RPA with G₀W₀'s edge, and 0.42 higher in HSE06 (20 and 14% of G₀W₀'s gap). DD-PBE0's and HISS's differed from the RPA's by 2 and 4% of it (root mean squares).", "lab_check": "No energy or level of this defect in an amorphous film was compared with a measurement, so those and their trends with composition are unchecked. In crystals, the enthalpies of making ZnF₂ and GaF₃ from their metals' oxides and F₂, with O₂ given off, were compared with measured ones, at 298 K and with r²SCAN's harmonic modes. HSE06's were 2.5% off (0.05 eV for each F; a root mean square), within our bar of 0.2 eV, r²SCAN's and DD-PBE0's 3%, and HISS's 6%. In crystalline In₂O₃ and ZnO, r²SCAN's search found no form that traps further electrons. That agrees with measured films of In₂O₃ and (Mg,Zn)O, in which F is a shallow donor, though most of their F gives no carrier. HSE06's gap of amorphous InGaZnO₄ is 21% under measured ones, and DD-PBE0's and HISS's are 8 to 9% over.", "cell": {"atoms": "Ga60 Zn12 O102", "side_Å": 12.83, "film's_density_g/cm³": 5.2}, "site": "cell 3, site 162 (Ga3), an O that was chosen at random, apart from its cell's others", "that_O_in_the_perfect_film": {"its_metals_(and_how_many_O_each_has)": "Ga at 1.87 Å (5 O), Ga at 1.93 Å (5 O), Ga at 1.95 Å (5 O)", "Bader_charge_e": -1.34, "electron's_potential_energy_over_the_mean_at_O_eV": 0.28, "atoms_within_3.5_Å_of_it_xyz": "O 0.00 0.00 0.00; Ga 1.07 1.16 1.02; Ga -1.49 -0.01 -1.23; Ga -0.47 -1.83 0.51; O 1.02 -2.27 -0.62; O -2.27 -1.28 -0.04; O 1.31 2.31 -0.66; O 1.20 -0.13 2.47; O -2.38 1.49 -0.57; Zn 2.31 -1.05 -1.33; O -0.27 2.41 1.71; Ga -1.97 1.94 1.14; O -0.75 1.33 -2.58; Ga 1.05 1.83 -2.38; O -1.22 -1.93 2.23; O -2.09 0.65 2.47; O -1.73 -0.94 -2.82; O 2.18 0.35 -2.70"}, "cell's_gap_eV": {"r²SCAN": 2.12, "HSE06": 3.35, "DD-PBE0": 4.66, "HISS": 4.3, "HSE06, relaxed": 3.4}, "calculated_static_permittivity_in_the_correction": 11.0, "charges": [{"charge": "+1", "starting_structures": "26", "it_is": "a fluoride ion", "its_anions": [{"atom": "F", "its_metals_(and_how_many_O_each_has)": "Ga at 1.95 Å (4 O), Ga at 2.00 Å (4 O)", "Bader_charge_e": -0.79}], "from_the_chosen_site_Å": 0.4, "film's_change": {"furthest_move": "Ga by 1.43 Å", "move_over_0.5_Å": "1 Ga", "bonds_broken": "1 Ga–O", "bonds_made": "1 Ga–O"}, "atoms_within_3.5_Å_xyz": "F 0.00 0.00 0.00; Ga 1.39 1.07 0.86; Ga -0.47 -1.94 0.10; Ga -1.71 1.62 0.77; O 1.02 -2.19 -1.02; O -0.05 2.24 1.40; O 1.54 -0.32 2.14; O 1.64 1.98 -0.87; O -2.31 -1.44 -0.25; O -2.33 1.22 -0.93; O -1.02 -2.03 1.88; O -1.86 0.49 2.24; Ga -2.64 -0.42 -1.75; O -0.49 1.19 -2.94; Zn 2.58 -1.20 -1.59; Ga 1.29 1.61 -2.63; Ga -2.77 -1.09 1.62", "its_own_atoms'_wavenumbers_cm⁻¹": [428, 288, 219], "formation_energy_eV": {"r²SCAN": -0.39, "HSE06": -0.07, "DD-PBE0": 0.51, "HISS": 0.42, "HSE06, relaxed": -0.04}, "of_which_the_images'_correction_in_r²SCAN_eV": 0.14, "to_add_for_a_free_energy_eV": {"against": "1 bar of F₂ and 0.2 bar of O₂", "100 °C": -0.06, "250 °C": -0.09, "400 °C": -0.11}}, {"charge": "−1", "starting_structures": "51, of which 28 shared their charge with a band, or had no bond to hold it", "it_is": "a fluoride ion, with two electrons trapped near it", "its_anions": [{"atom": "F", "its_metals_(and_how_many_O_each_has)": "Ga at 1.83 Å (4 O), Ga at 2.14 Å (3 O)", "Bader_charge_e": -0.79}], "trapped_electrons": {"of_the_highest_filled_level": "Ga with 3 O has 21% (and gains 0.65 e), Ga with 3 O has 16% (and gains 0.57 e)", "closest_of_those_metals": "Ga–Ga at 2.41 Å, against 2.71 in the perfect film"}, "from_the_chosen_site_Å": 0.47, "film's_change": {"furthest_move": "O by 1.47 Å", "move_over_0.5_Å": "3 O and 2 Ga", "bonds_broken": "4 Ga–O"}, "atoms_within_3.5_Å_xyz": "F 0.00 0.00 0.00; Ga 0.70 1.25 1.13; Ga -0.97 -1.91 0.02; O 0.87 2.32 -0.63; O 0.75 -2.36 -0.64; Zn 1.92 -1.05 -1.34; O 0.75 0.01 2.58; O -2.64 1.21 -0.58; Ga -2.72 -0.66 -1.06; Ga 0.57 1.77 -2.35; O 3.00 -0.38 0.20; O -0.77 2.37 1.75; O -1.25 -2.13 1.83; O -1.15 1.21 -2.71; Ga -2.45 1.80 1.12; O 1.81 0.38 -2.67", "its_own_atoms'_wavenumbers_cm⁻¹": [514, 248, 162], "trapped_electrons'_Kohn–Sham_level_from_the_conduction_edge_eV": {"r²SCAN": -0.96, "HSE06": -1.74, "DD-PBE0": -2.91, "HISS": -2.43, "HSE06, relaxed": -1.74}, "formation_energy_eV": {"r²SCAN": 0.37, "HSE06": 0.12, "DD-PBE0": -0.41, "HISS": -0.22, "HSE06, relaxed": 0.09}, "of_which_the_images'_correction_in_r²SCAN_eV": 0.11, "to_add_for_a_free_energy_eV": {"against": "1 bar of F₂ and 0.2 bar of O₂", "100 °C": -0.07}}], "between_the_charges'_forms_in_r²SCAN_Å": {"+1 and −1": 0.8}, "levels_from_the_conduction_edge_eV": {"(+1/−1)": {"r²SCAN": 0.38, "HSE06": 0.1, "DD-PBE0": -0.46, "HISS": -0.32, "HSE06, relaxed": 0.07}}, "stablest_of_these_charges_at_the_conduction_edge,_before_any_hop": {"r²SCAN": "+1", "HSE06": "+1", "DD-PBE0": "−1", "HISS": "−1", "HSE06, relaxed": "+1"}, "those_methods_agree_on_it": false, "formation_energy_of_this_site's_bare_vacancy,_before_any_settling_elsewhere,_by_charge_eV": {"+2": {"r²SCAN": 4.58, "HSE06": 4.92, "DD-PBE0": 6.1, "HISS": 6.0, "HSE06, relaxed": 4.97}, "0": {"r²SCAN": 4.35, "HSE06": 4.14, "DD-PBE0": 4.24, "HISS": 4.53, "HSE06, relaxed": 4.15}}, "energy_of_filling_it_from_½F₂,_with_electrons_at_the_conduction_edge_eV": {"from charge 0 to +1": {"r²SCAN": -4.74, "HSE06": -4.21, "DD-PBE0": -3.73, "HISS": -4.11, "HSE06, relaxed": -4.19}, "from charge +2 to +1": {"r²SCAN": -4.96, "HSE06": -4.99, "DD-PBE0": -5.59, "HISS": -5.59, "HSE06, relaxed": -5.01}}, "if_it_parts_into_that_vacancy_and_a_distant_ion": {"added_ions_compared_in_this_cell": 2, "formation_energy_of_the_lowest_at_−1_eV": {"r²SCAN": -3.89, "HSE06": -3.92, "DD-PBE0": -4.55, "HISS": -4.56, "HSE06, relaxed": -3.94}, "its_sum_with_the_neutral_vacancy's_eV": {"r²SCAN": 0.46, "HSE06": 0.22, "DD-PBE0": -0.31, "HISS": -0.03, "HSE06, relaxed": 0.21}, "that_sum_over_the_searched_form_at_−1_eV": {"r²SCAN": 0.09, "HSE06": 0.1, "DD-PBE0": 0.1, "HISS": 0.19, "HSE06, relaxed": 0.12}, "level_(+1/−1)_with_that_sum,_from_the_conduction_edge_eV": {"r²SCAN": 0.42, "HSE06": 0.15, "DD-PBE0": -0.41, "HISS": -0.22, "HSE06, relaxed": 0.13}}, "notes": ["At charge +1, the film doesn't go back once the defect is undone, but in r²SCAN stays 0.30 eV over where it began.", "In r²SCAN, HSE06 and relaxed HSE06 it's a shallow donor here, unless the ion can leave its site behind, and this form at −1 is at most metastable."], "note_on_the_runs": "A run of rough relaxations has up to four, with the time of all and the steps of the longest.", "run_times": ["rough r²SCAN relaxations of a search, in our DFT code, 38 runs (174 atoms): 55 to 3,110 s each on 4 vCPUs (AMD EPYC, Intel Xeon).", "relaxations with a learned potential, and not DFT (174 atoms): 6 s on one shared H100.", "r²SCAN relaxation and single point, in our DFT code, 4 runs (174 atoms): 158 to 499 s each on 8 vCPUs (AMD EPYC, Intel Xeon).", "single points in HSE06, DD-PBE0, HISS, with the search for lower states, in our DFT code, 3 runs (174 atoms): 43 to 65 s each on one H100.", "HSE06 relaxation and single point, in our DFT code, 3 runs (174 atoms): 24 s each on one H100.", "r²SCAN force constants by finite differences, in our DFT code, 3 runs (174 atoms): 204 to 383 s each on 8 vCPUs (AMD EPYC, AMD EPYC 9755).", "the molecule F₂ in each method, with its modes, in our DFT code (2 atoms): 155 s on 8 vCPUs (AMD EPYC).", "the molecule O₂ in each method, in our DFT code (2 atoms): 44 s on one H200.", "single points in r²SCAN, HSE06, DD-PBE0, HISS, with the search for lower states, in our DFT code (174 atoms): 124 s on one H100.", "single points in HSE06, with the search for lower states, in our DFT code (174 atoms): 39 s on one H100."]}